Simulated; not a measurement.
{"material": "amorphous Si₆₆Zr₁₉La₁₅ oxynitride with 16% N", "nominal_atomic_percent": {"La": 5.39, "N": 10.25, "O": 53.81, "Si": 23.72, "Zr": 6.83}, "how_its_cells_were_made": "The learned potential PET-MAD-S 1.6 cooled 6 melts of about 101 atoms (starting temperature 3800 to 4200 K) at 83 to 92 K/ps, with its pressure corrected to DFT's, to 45% of their starting temperature, and then to 300 K in a few ps. VASP, in r²SCAN+rVV10 without spin, then relaxed each glass's atoms and volume at 0 K. Springs kept the hot anions from pairing. So fast a quench leaves more disorder than a real glass has, and the composition may really crystallise or unmix.", "cell": "Number 2 of 6. One cell's values scatter about the glass's.", "atoms_in_the_cell": {"La": 5, "N": 11, "O": 55, "Si": 25, "Zr": 7}, "structure": {"method": "A learned potential's quench, last relaxed in r²SCAN+rVV10 by our DFT code.", "cubic_cell_side_angstrom": 11.104, "positions_angstrom": {"La": [[9.81, 0.61, 9.41], [0.46, 3.03, 4.26], [2.93, 7.26, 9.84], [7.04, 7.95, 5.23], [2.96, 7.55, 2.38]], "N": [[8.02, 4.19, 6.98], [7.97, 1.24, 7.11], [0.12, 7.3, 10.07], [1.13, 9.62, 2.35], [7.67, 8.91, 2.99], [2.62, 0.5, 9.86], [9.96, 9.54, 8.16], [5.75, 1.86, 5.17], [5.88, 2.83, 7.78], [4.94, 8.79, 2.47], [4.05, 4.71, 7.31]], "O": [[1.75, 0.6, 7.18], [0.43, 7.36, 7.38], [1.32, 3.56, 11.06], [6.9, 10.81, 0.95], [10.96, 2.99, 2.19], [5.04, 3.19, 2.92], [5.58, 6.2, 5.9], [9.1, 0.09, 2.34], [0.11, 1.28, 0.13], [9.87, 3.69, 11.03], [4.43, 7.43, 8.1], [3.69, 2.71, 0.41], [10.52, 0.84, 6.09], [2.3, 0.68, 1.97], [4.28, 5.82, 3.05], [2.9, 6.44, 6.09], [3.02, 5.51, 0.41], [9.27, 7.29, 5.29], [10.83, 9.86, 10.87], [5.69, 9.27, 10.56], [3.7, 4.01, 4.87], [9.95, 5.51, 8.14], [1.79, 3.5, 6.64], [2.6, 8.85, 0.25], [0.7, 9.56, 6.12], [6.25, 6.6, 0.41], [8.39, 1.69, 0.41], [5.29, 0.97, 10.35], [2.55, 3.88, 2.42], [3.58, 2.77, 9.06], [0.62, 7.34, 3.6], [1.38, 5.06, 4.85], [3.17, 9.99, 3.97], [8.63, 8.36, 10.56], [10.28, 7.96, 1.48], [7.16, 4.06, 0.39], [9.98, 4.78, 5.01], [7.23, 4.45, 4.54], [4.2, 10.9, 7.66], [9.05, 2.5, 4.95], [8.35, 10.96, 4.83], [10.16, 9.41, 3.87], [5.54, 10.03, 4.97], [4.96, 0.47, 2.92], [7.68, 5.42, 9.48], [7.88, 7.07, 7.59], [1.8, 9.46, 8.44], [1.36, 5.33, 8.76], [8.17, 2.73, 9.33], [7.14, 1.78, 2.72], [10.94, 2.43, 8.56], [7.5, 10.81, 9.47], [6.96, 9.6, 7.05], [5.21, 4.75, 9.8], [1.31, 0.54, 4.47]], "Si": [[0.36, 9.01, 7.65], [8.92, 1.06, 5.75], [0.81, 0.06, 5.96], [3.81, 1.63, 10.3], [2.7, 3.98, 0.77], [3.92, 4.3, 3.24], [8.33, 5.59, 8.01], [7.56, 2.7, 7.83], [0.09, 6.35, 8.75], [8.35, 3.19, 10.88], [4.76, 3.81, 8.55], [2.62, 4.77, 5.94], [1.97, 10.8, 3.2], [6.53, 5.31, 10.63], [7.86, 0.84, 1.66], [8.74, 10.06, 3.47], [10.22, 8.32, 10.97], [11.09, 2.81, 0.62], [5.7, 1.81, 3.48], [8.58, 4.06, 5.3], [11.02, 8.58, 2.78], [2.7, 10.89, 8.3], [4.34, 6.39, 6.92], [6.26, 10.76, 10.51], [4.76, 10.08, 3.54]], "Zr": [[1.51, 10.58, 0.43], [1.46, 3.3, 8.6], [8.09, 8.9, 8.58], [10.99, 6.59, 5.32], [5.91, 0.18, 6.57], [6.56, 8.5, 1.3], [5.71, 3.86, 5.82]]}}, "density": {"method": "The volume that VASP's r²SCAN+rVV10 gave after the learned potential's quench.", "known_error": "It was 4% from the measured density (root mean square) in 45 oxide glasses and dense films.", "g_per_cm3": 3.72}, "thermal_conductivity": {"method": "Calculated by the harmonic theory of Allen and Feldman, in r²SCAN+rVV10 without spin, by our plane-wave PAW DFT code. That relaxed the cell's atoms again at its volume, to 0.003 eV/Å, and found its force constants by perturbation theory, at 500 eV and Γ. They were interpolated to 4×4×4 wavevectors, with the long-ranged forces of the Born charges. A mode's diffusivity sums its couplings to the others by the heat flux, and we gave that sum's delta function a Gaussian's standard deviation of 1.4 meV, which is four spacings of the lower half of the modes. The modes have Bose–Einstein statistics, and the structure is frozen at every temperature. Anharmonicity, the long free paths of sound waves, any electrons' heat and a film's interfaces are left out.", "known_error": "It usually reads low, and it failed its check on films. For about 55 bulk oxide glasses at room temperature, it gave a median 0.8 of the measured value, and 0.65 to 1.1 for eight in ten. About a quarter of those were measured as diffusivities, which we multiplied by our own heat capacities. For 19 oxide and nitride films the median was 0.8 too, but that range was 0.5 to 1.6, and it predicted the changes between one laboratory's films no better than assuming none. In–Zn and In–Ga–Zn oxides read 0.45 to 0.75, and no oxide of Hf or Zr could be checked. Other temperatures are nearly unchecked, and the cold values can be much lower still, as Si₃N₄'s was at 100 K.", "at_300_k_w_per_m_k": 0.774, "along_x_y_and_z_at_300_k_w_per_m_k": [0.832, 0.695, 0.795], "by_temperature_w_per_m_k": {"100 K": 0.395, "150 K": 0.541, "200 K": 0.643, "250 K": 0.717, "300 K": 0.774, "400 K": 0.852, "500 K": 0.9, "600 K": 0.932}}, "dielectric_response": {"method": "Perturbation theory in r²SCAN+rVV10 by our DFT code, on a shifted 2×2×2 mesh, with the ions' part from the harmonic modes at Γ. One soft mode can dominate that part in a cell.", "known_error": "These weren't themselves checked against measurements. In 356 oxide cells both constants were a median 2% above those of a method in VASP, whose static constant erred by about 25% against measured oxides. That one was 1.6 to 1.8 times too high for five of nine films with much La or Zr, and only 0.4 to 0.6 of the four highest measured constants, those of Nb₂O₅, SrTa₂O₆, LaLuO₃ and a bismuth borate.", "electronic_dielectric_constant": 3.29, "static_dielectric_constant": 9.97, "mean_born_charges_e": {"La": 4.11, "N": -2.38, "O": -1.99, "Si": 3.32, "Zr": 4.57}}, "run_times": ["r²SCAN+rVV10 relaxation, perturbation theory with a field and Allen–Feldman sums in our DFT code (103 atoms): 492 s on 16 vCPUs (AMD EPYC)."]}